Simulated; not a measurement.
{"formula": "FeTiAsO6", "space_group": "P-31c", "property": "relaxed structure and formation energy", "method": {"name": "r²SCAN+U (U = 2.5 eV on Fe and 1.4 eV on Ti)", "program": "dft", "known_error": "On oxides and halides with a U in our tests, it missed measured formation enthalpies by 0.03 eV per atom and volumes by 1% on average. Its competing phases and elements may have used any of our builds. Put on one zero, their energies agreed within 0.13 meV per atom in nine of ten, but about one magnetic run in fifty ended in another state."}, "notes": ["A learned potential took the relaxation's first steps, and DFT finished it. No distortion of lower symmetry was looked for, except any that an order of spins or orbitals brings, so the crystal may be unstable against one.", "The hull is built from a list of measured and predicted phases of these elements, in the same method. Most of those were relaxed by a learned potential and then loosely by DFT, which in a few left the potential's cell as it was.", "The energies of the metals with a U, and of O₂, F₂ and Cl₂, each have a shift that is fitted to measured formation enthalpies.", "The formation energy is relative to Fe's fitted energy, Ti's fitted energy, black As (not its usual form) and O₂'s fitted energy.", "Our list of phases has no other structure of this formula, so none was compared.", "In our tests on oxides, the gap in r²SCAN with a U missed measured ones by 0.5 eV on average, and was about as often too wide as too narrow.", "r²SCAN+U can choose the wrong magnetic order, or give one to a crystal that really has none."], "structure": {"cell": {"a": 4.897, "c": 8.7}, "sites": [["Fe", "2b", 0, 0, 0], ["Ti", "2c", "1/3", "2/3", 0.25], ["As", "2d", "2/3", "1/3", 0.25], ["O", "12i", 0.0187, 0.3586, 0.633]], "relaxed_in": "r²SCAN+U (U = 2.5 eV on Fe and 1.4 eV on Ti)", "before_relaxation": {"source": "a calculated one from the Alexandria database", "space_group": "P-31c", "cell": {"a": 4.95, "c": 8.815}, "sites": [["Fe", "2b", 0, 0, 0], ["Ti", "2c", "1/3", "2/3", 0.25], ["As", "2d", "2/3", "1/3", 0.25], ["O", "12i", 0.0162, 0.3569, 0.6329]]}}, "values": {"formation_energy_eV_per_atom": -2.059, "energy_above_hull_meV_per_atom": 70, "band_gap_eV": 2.21, "gap_is_direct": false, "least_direct_gap_eV": 2.26, "density_g_per_cm3": 5.05, "volume_Å3_per_atom": 10.04, "magnetic_order": "antiferromagnetic", "kind_of_order_is_decided_in_this_method": true, "net_moment_μB_per_formula_unit": 0.0, "dimensions_of_bonding": 3, "is_polar": false, "nearest_neighbours_Å": {"As–O": 1.83, "Ti–O": 1.95, "Fe–O": 2.07}, "neighbours": {"Fe": "6 O at 2.07 Å [FeO₆ octahedron]", "Ti": "6 O at 1.95 Å [TiO₆ octahedron, angles 80 to 95°]", "As": "6 O at 1.83 Å [AsO₆ octahedron]", "O": "1 As at 1.83 Å, 1 Ti at 1.95 Å and 1 Fe at 2.07 Å"}, "shortest_distances_of_other_pairs_Å": {"Fe–Ti": 3.57}, "lowest_mixture_of_other_formulas": [{"formula": "FeAsO4", "space_group": "Pbcn", "share_of_atoms": 0.667, "formation_energy_eV_per_atom": -1.542, "structure_is_from": "our own calculations"}, {"formula": "TiO2", "space_group": "I4_1/amd", "share_of_atoms": 0.333, "formation_energy_eV_per_atom": -3.301, "structure_is_from": "the Materials Project"}], "energy_above_that_mixture_meV_per_atom": 70}, "notes_on_the_results": {"notes": ["Through its 6 O, Fe shares corners with 6 Ti and 6 As. Through its 6 O, Ti shares edges with 3 As, and corners with 6 Fe. Through its 6 O, As shares edges with 3 Ti, and corners with 6 Fe.", "The FeAsO₄ in the mixture lies 3 meV per atom below a measured form, which is in space group P2_1/c (COD 1544550).", "The TiO₂ in the mixture lies 8 meV per atom below its usual form, which is in space group P4_2/mnm (COD 9001681).", "Occupations of the d shells' natural orbitals, out of 1 for each spin, with U = 2.5 eV on Fe and 1.4 eV on Ti: Fe, majority 1.00 × 3, 0.99 × 2 and minority 0.23 × 2, 0.11, 0.07 × 2; Ti, 0.30 × 2, 0.15 × 3 in both spins.", "The band gap is indirect, from a point near k = (0.12, 0, 0) to M. The least direct gap lies at L. Here k is in the reciprocal axes of the conventional cell."]}, "run_times": {"relaxation_and_ground_state": ["The learned potential PET-OMat, first guess at the structure, which DFT may not use (18 atoms): 9 s on 4 vCPUs (AMD EPYC).", "r²SCAN+U single point, 8 runs (18 atoms): from 7 s (75 k-points, light settings) to 17 s (96 k-points, spin-polarised, light settings) on 4 vCPUs (AMD EPYC), summing to 1.9 min.", "r²SCAN+U single point, 7 runs (spin-polarised): from 10 s (18 atoms, 320 k-points) to 41 s (72 atoms, 24 k-points, light settings) on 16 vCPUs, summing to 2.4 min.", "r²SCAN+U relaxation (18 atoms, 75 k-points, spin-polarised, 5 steps): 12 s on 16 vCPUs (AMD EPYC).", "r²SCAN+U single point with band energies, 2 runs (18 atoms, 320 k-points, spin-polarised): 20 s (bands at 101 k-points) and 22 s (bands at 84 k-points) on 16 vCPUs.", "Together these used 60 vCPU-minutes."]}}